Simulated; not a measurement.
{"formula": "Sr2ZnCoO2S2", "space_group": "P3m1", "property": "refractive index and optical absorption", "method": {"name": "r²SCAN by independent particles, moved to HSE06's gap, without excitons, local fields, phonons or spin–orbit coupling", "program": "dft", "known_error": "We have no test on magnets, and in our tests on 54 other crystals with direct gaps over 1.2 eV, it missed the refractive index measured below the gap by 3% on average."}, "notes": ["The onsets share the error of HSE06's gap. In our tests on 44 magnetic insulators of 3d metals, HSE06 missed the measured gap, mostly an edge of absorption, by 0.7 eV on average, and was usually too wide.", "The remaining notes are on the crystal's structure and ground state.", "r²SCAN can choose the wrong magnetic order, or give one to a crystal that really has none.", "r²SCAN puts the magnetic metals Cr, Fe and Co too low in energy beside many of their compounds, so this crystal's energy above the hull may be too high."], "caution": "Some of these results are doubtful; see the notes after them.", "structure": {"cell": {"a": 3.908, "c": 11.4}, "sites": [["Sr", "1a", 0, 0, 0], ["Sr", "1b", "1/3", "2/3", 0.4911], ["Zn", "1c", "2/3", "1/3", 0.7273], ["Co", "1c", "2/3", "1/3", 0.2311], ["O", "1c", "2/3", "1/3", 0.0687], ["O", "1c", "2/3", "1/3", 0.5624], ["S", "1a", 0, 0, 0.2946], ["S", "1b", "1/3", "2/3", 0.8029]], "relaxed_in": "r²SCAN", "starting_structure": "a calculated one from the Open Quantum Materials Database"}, "values": {"refractive_index_at_long_wavelengths": 2.02, "electronic_permittivity": 4.09, "refractive_index_at_589_nm": 2.08, "refractive_index_at_589_nm_by_polarisation": {"across c": 2.13, "along c": 1.98}, "birefringence_at_long_wavelengths": 0.133, "birefringence_at_589_nm": 0.162, "abbe_number": 23, "onset_of_direct_absorption_at_1_per_μm_eV": 3.51, "onset_above_band_gap_eV": 0.0, "onset_of_direct_absorption_at_10_per_μm_eV": 3.78, "direct_absorption_at_589_nm_per_μm": 0, "efficiency_of_an_ideal_solar_cell_0.5_μm_thick_by_direct_absorption_percent": 1.2}, "ground_state": {"method": "r²SCAN", "program": "dft", "energy_above_hull_meV_per_atom": 5, "magnetic_order": "antiferromagnetic"}, "notes_on_the_results": {"notes": ["Every transition is moved up by 2.01 eV, which makes the least direct gap 3.51 eV, as in HSE06. That is also its band gap.", "The transition across r²SCAN's least direct gap is weak: its Kane energy 2|p|²/m is 0.06 eV, as a mean over polarisations (0.09 across c and 0.00 along c). No transition at that point up to 3.0 eV higher has a mean Kane energy of 1 eV.", "Some polarisation reaches 1 per μm at 3.51 eV, and at 3.80 eV all of them do, a spread of 0.30 eV. By axis, it is first reached at 3.51 eV across c and 3.78 eV along c.", "Up to 11 eV, the mean ε₂, smoothed by 0.1 eV, has 5 peaks, of which the lowest in energy and the most prominent are 1.2 at 4.1 eV, 4.3 at 7.1 eV, 6.3 at 8.1 eV and 6.0 at 8.9 eV.", "The shift exceeds the gap that it corrects, so the strength of the absorption near the edge is uncertain. Where that absorption is strong, the index is uncertain too, even at long wavelengths. In a magnet one shift for all transitions is crude, and those within an ion's own shell, which colour many such crystals, are missing. Its magnetic order, with its orbitals, has less symmetry than the given structure, and so adds to any difference between polarisations. Domains, or warmth, would average that part out.", "The order of its spins splits polarisations that the given structure makes alike, so the spread of the onsets is unsure, and the birefringence may owe something to that order.", "The remaining notes are on the crystal's structure and ground state.", "A non-collinear magnetic order, of which none was calculated, is likely to be lower.", "Without a U, the gap in r²SCAN of a compound with moments on an open d shell can be several times too narrow."]}, "run_times": {"this_property": ["HSE06 single point with band energies (32 atoms, 15 k-points, bands at 5 k-points, spin-polarised): 2.1 min on 32 vCPUs (AMD EPYC).", "r²SCAN single point with independent-particle optics (32 atoms, 144 k-points, 324 bands, k·p interpolation between the k-points, spin-polarised): 6.8 min on 16 vCPUs (AMD EPYC).", "r²SCAN single point with independent-particle optics (32 atoms, 144 k-points, 1 k-point for the optics, 110 empty bands, spin-polarised): 5.8 min on 16 vCPUs (AMD EPYC).", "Together these used 4.5 vCPU-hours."]}}